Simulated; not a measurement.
{"formula": "NbAs", "space_group": "I4_1md", "property": "barrier to an atom's migration", "of": {"atom": "As", "mechanism": "interstitial", "path": "the easiest"}, "method": {"name": "r²SCAN in a supercell, on paths from nudged elastic bands in the learned potential PET-MAD", "program": "Our DFT code, with UPET 0.3.1 and ASE 3.30 for the paths"}, "notes": ["The barrier is the least energy, above the lowest form of one isolated interstitial, at which the hops that were found join into an endless path. The energy to make the interstitial, its binding to other defects, and zero-point motion are left out.", "The potential's own values and the hops' lengths come from structures that the learned potential PET-MAD relaxed and DFT didn't. The potential was trained on r²SCAN.", "Fixed settings of the search for hops, unless a run says otherwise: BFGS relaxes the defect's forms to 0.015 eV/Å or for 150 steps, whichever comes first. A band starts with 5 to 9 images between its ends, and has springs of 1 eV/Å² and the improved tangent. FIRE moves it to 0.3 eV/Å or for 25 steps, and then, with its top image climbing and looser limits for the others, to 0.04 eV/Å or for 80 steps. A band that passes a resting place is split there. A top image that hasn't settled is then moved on its own, by BFGS. A hop is given up if its ends relax to other places, if over 0.12 eV/Å is left on its top image, or if an atom jumps over 2.2 Å between images. In a larger cell BFGS relaxes each form and saddle to 0.01 eV/Å or for 110 steps, with a saddle kept from moving along its band. Any band still running 120 minutes into the search is stopped, and so is any relaxation at 180 minutes.", "Fixed settings of DFT's correction of a hop: it takes up to 10 quasi-Newton steps, which start from the potential's force constants and move no atom over 0.2 Å. They end once the next is predicted to change the energy by under 0.02 eV, or 0.06 after the last that is allowed, and that change is added. A saddle whose first forces reach 0.15 eV/Å (rms) is also tested by a step off it."], "caution": "Some of these results are doubtful; see the notes after them.", "values": {"barrier_eV": 0.39, "path_crosses_the_crystal": "along a, or along a like direction in a separate row", "hops_calculated_in_DFT": [{"between": "form A and form A", "atoms_move_by_Å": [1.98, 1.98], "saddle_above_the_lowest_form_eV": 0.39}, {"between": "form A and form A", "atoms_move_by_Å": [1.98, 1.97], "saddle_above_the_lowest_form_eV": 0.78}], "energy_above_the_lowest_form_eV": {"form B": 0.0, "form A": 0.17}, "neighbours_of_the_atom_that_moves_farthest": {"at_the_limiting_saddle": "4 Nb at 2.47 to 2.60 Å and 3 As at 2.53 to 2.61 Å", "nearest_other_atom_there": "Nb at 3.06 Å", "nearest_Nb_there_had_they_not_moved": "2.37 to 2.56 Å", "nearest_Nb_when_it_is_on_its_lattice_site": "6 at 2.63 Å"}, "by_the_learned_potential_alone": {"barrier_without_size_correction_eV": 0.55, "energies_along_the_limiting_hop_without_size_correction_eV": [0.0, 0.25, 0.42, 0.55, 0.45, 0.3, 0.0], "limiting_hop_bows_by_Å": 0.0}}, "structure": {"cell": {"a": 3.458, "c": 11.763}, "sites": [["Nb", "4a", 0, 0, 0], ["As", "4a", 0, 0, 0.4178]], "relaxed_in": "r²SCAN", "starting_structure": "a measured one from the Crystallography Open Database"}, "ground_state": {"method": "r²SCAN", "program": "our DFT code", "energy_above_hull_meV_per_atom": 0, "magnetic_order": "none"}, "notes_on_the_results": {"notes": ["The supercell has 64 atoms and repeats every 9.8 Å, with the crystal's lattice held. The interstitial is neutral, since the crystal comes out as a metal. If the real one has a gap, its interstitial may be charged, and have another barrier.", "As the potential relaxes it in this supercell, without DFT, the interstitial can rest in several forms. Form A is at (0.00, 0.00, 0.59), with 3 As at 2.38 to 2.42 Å and 6 Nb at 2.55 to 2.62 Å. Form B, which is 0.30 eV higher, is at (0.50, 0.00, 0.58), with 3 Nb at 2.38 Å and 6 As at 2.66 to 2.70 Å.", "The barrier isn't corrected for the strain between the defect and its periodic copies, which is often worth 0.1 eV. The potential's correction, from a cell of 256 atoms (18.2 Å), wasn't applied, since the potential is too far from r²SCAN here.", "On the potential's interstitial and saddle, r²SCAN found forces of 0.16 eV/Å (rms). Relaxing them in r²SCAN moved atoms by up to 0.09 Å. That took 2 steps for the interstitial and 3 steps for the saddle.", "Joining hops into one network in all three directions takes 0.59 eV with a size correction, by a calculation that rests partly on structures which only the potential relaxed.", "In the supercell the potential has 0.55 eV for the saddle that limits its own easiest path, and on the same structures, with no atom moved, a second potential, PET-OMat, has 0.30 eV.", "The search follows a limited number of forms and hops, and can miss a lower path. Of 16 candidate hops, 12 were followed to a saddle, and 9 of those proved to be several hops in a row.", "The remaining notes are on the crystal's structure and ground state.", "Only estimates put some other structures of this formula higher, so one may still be lower. They rest partly on a stored DFT result in ABINIT's r²SCAN, shifted by a fit to the scale of our DFT code's r²SCAN, and partly on a structure that a learned potential relaxed, and DFT didn't.", "The ground state's bands, in r²SCAN, touch or overlap only slightly, and that functional can close a real gap."]}, "run_times": {"this_property": ["The learned potential PET-MAD, relaxations and nudged elastic bands for an interstitial's hops (65 atoms, at least 12 paths, minima and saddles relaxed again with 257 atoms): 14 min on 16 vCPUs (Intel Xeon).", "The learned potential PET-MAD, finite-difference Hessian to precondition DFT's steps, 4 runs (65 atoms): 43 to 68 s each on 4 vCPUs, summing to 4.1 min.", "Our DFT code, r²SCAN single point, 11 runs (65 atoms, 54 k-points): 97 s to 6.4 min each on 16 vCPUs, summing to 43 min.", "Together these used 16 vCPU-hours."]}}